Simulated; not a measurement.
{"formula": "Ru2Ge3", "space_group": "P-4c2", "property": "the band gap in the modified Becke–Johnson potential, a semilocal stand-in for a hybrid", "method": {"name": "the mBJ potential, starting from the crystal as relaxed in r²SCAN", "program": "VASP 6.6.1", "run_in": "mBJ", "in_general": "Tran and Blaha's potential (2009) is made for gaps. It is self-consistent on the ground state's structure and magnetic order, without spin–orbit coupling. In our tests against measured gaps, it erred by 0.2 eV without bias for 29 common s–p semiconductors, where r²SCAN was 0.55 too low. mBJ averaged 0.7 too low for wide-gap insulators, 0.4 for empty d shells and 1.3 for copper(I). Open d shells can be far off. VASP gives the potential and its levels, and our own scripts find the band edges.", "caveats": ["The authors of mBJ fitted its two parameters to the measured band gaps of 23 solids, and this crystal may have been among them."]}, "structure": {"cell": {"a": 5.736, "c": 9.278}, "sites": [["Ru", "2a", 0, 0, 0.25], ["Ru", "2d", 0.5, 0.5, 0], ["Ru", "4i", 0, 0.5, 0.1233], ["Ge", "4e", 0.3265, 0.3265, 0.25], ["Ge", "8j", 0.1517, 0.2823, 0.9143]], "relaxed_in": "r²SCAN", "starting_structure": "a calculated one from the Materials Project"}, "values": {"band_gap_in_mBJ_in_eV": 0.29, "excess_of_the_least_direct_gap_over_the_band_gap_in_mBJ_in_eV": 0}, "notes_on_the_results": {"notes": ["Band gap in mBJ, by VASP, on the structure that r²SCAN gave: 0.29 eV, direct, at Γ.", "The potential's strength c, which follows from the cell's mean of |∇ρ|/ρ, is 1.18. Becke and Johnson's own potential has c = 1.", "Band gap in r²SCAN itself, by our DFT code in the ground state: 0.46 eV, direct, at Γ."]}, "run_times": {"this_calculation": ["VASP, mBJ ground state and band-edge search (20 atoms, 64 k-points): 10 min on 16 vCPUs (Intel Xeon)."]}}